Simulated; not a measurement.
{"property": "adsorption energy", "adsorbate": "Mo(NMe2)4", "adsorbate_name": "tetrakis(dimethylamido)molybdenum", "adsorbate_formula": "C8H24MoN4", "surface": "TiN(111), with a full layer of NH in the places of the next N", "series": ["Adsorption of compounds of Mo on TiN(111), with a full layer of NH in the places of the next N, changing the ligands", "Adsorption of the compounds M(NMe2)4 on TiN(111), with a full layer of NH in the places of the next N, changing the central atom M", "Adsorption of Mo(NMe2)4 on TiN(111), changing how the surface is ended"], "definition": "The energy of the slab with one adsorbate, less those of the relaxed clean slab and the free adsorbate, so that a negative one means binding. It has no zero-point, thermal or spin–orbit term.", "method": "Plane-wave PAW DFT, with a dipole correction and Gaussian smearing of 0.2 eV, extrapolated to none. r²SCAN+rVV10 relaxed the slabs at a cutoff of 570 eV with a shifted 2×2 mesh, and their energies are single points with a shifted 3×3 mesh. rev-vdW-DF2 and vdW-DF2 each relaxed the lowest structure and its references again, with no search of its own (so a looser form may be lower in it) and with the slab scaled to its own lattice, at 510 eV (570 for vdW-DF2). The free adsorbate is in a box, at Γ with 0.01 eV of smearing, relaxed from a conformer that the learned potential OrbMol chose. The DFT code's cutoffs are the middle of a smooth edge, and its single points have its search for lower electronic states. The slab's runs have no spin, and that with the adsorbate was tested for a magnetic state.", "slab": "The slab was cut from the bulk crystal, with 7 atomic layers, of which 4 are Ti. The lowest 3 are held at the bulk's places. A held layer of O covers its back. Its cell has 48 Ti, 48 N, 12 H and 12 O, and one adsorbate on one side, which is 1.08 per nm².", "search": "The learned potential PET-MAD with D3 and another learned potential proposed poses from 240 starts and 48 further moves. DFT took a few steps in 10 trials, and went on to relax 4. The search was for the whole molecule, and didn't look for its reactions, whose products may lie much lower. Starts were put in contact, so a barrier may lie between the gas and a structure here.", "known_errors": "This sort of face wasn't checked against measurements. On others r²SCAN+rVV10 mostly bound small adsorbates too strongly, with mean errors of 23% for atoms, radicals and CO on bare metals, 31% for other molecules there and 41% on bare conducting compounds. Against the RPA on its own structures, on Cu, Ru, Mo and TiN, r²SCAN+rVV10 bound molecules more strongly by 0.42 eV on average (44%, in 38 cases), and atoms and radicals by 0.45 eV (12%, in 17). rev-vdW-DF2 did so by 21% and 13%. In 70 random cases, two searches that were at least as thorough as this one differed by over 0.05 eV in five (by up to 1.2 eV, or about 50%), and in a sixth only one of them found a minimum with the molecule whole. So a lower structure is missed in a few per cent or more. In 25 cases, 1.3 to 2 times the area moved the energy by 0.02 eV on average (1%), and 0.19 at most. On ten metallic faces two more held layers moved CO's and O's energies by 0.06 eV on average (2%), and by 0.13 at most.", "notes": ["The full, ordered layer is an idealised ending."], "adsorption_energy_eV": {"r²SCAN+rVV10": -0.75, "rev-vdW-DF2": -0.64, "vdW-DF2": -0.67}, "agreement": "The 3 functionals agree on the sign. They span 0.11 eV, or 15% of r²SCAN+rVV10's value.", "log10_of_the_desorption_rate_per_s": {"about": "Only an estimate, which takes the binding energy for the barrier. Its prefactor of 1e16 per second is assumed, and could be off by two or three powers of ten. Each 0.1 eV of error in the energy is about another, and r²SCAN+rVV10 mostly binds too strongly, so the true rate is probably higher, and may lie outside the range. A reaction may come first.", "150 °C": {"r²SCAN+rVV10": 7, "range_over_the_functionals": [7, 8]}, "300 °C": {"r²SCAN+rVV10": 9, "range_over_the_functionals": [9, 10]}}, "in_r²SCAN+rVV10": {"geometry": {"about": "A bond here is a distance within 0.4 Å of the sum of two covalent radii, or 0.3 Å with H.", "binding": "No atom of it is within bonding distance of the surface, and it has no ordinary hydrogen bond.", "pair_that_comes_nearest_to_a_bond_ang": {"adsorbate C to surface H": 2.46}, "height_of_its_lowest_C_over_the_outermost_N_ang": 3.26, "largest_move_in_the_slab_but_for_H_ang": {"N": 0.01}, "shortest_distance_to_its_periodic_images_ang": 4.32}, "parts_of_the_energy_eV": {"straining_the_slab": 0.01, "straining_the_adsorbate": 0.01, "between_its_periodic_images_without_the_slab": -0.05, "joining_the_two_in_those_shapes": -0.72}, "rVV10's_term_within_the_whole_eV": -0.6, "bader_charges_e": {"net_on_the_adsorbate's_atoms": 0.01}, "dipole_of_the_free_adsorbate_debye": 0.0, "work_function_clean_and_covered_eV": [2.49, 2.37], "other_relaxed_structures": [{"binding": "No atom of it is within bonding distance of the surface. It accepts 1 hydrogen bond.", "energy_from_the_same_zero_eV": -0.53}], "structure": {"about": "In Å, from the slab's nearest atom, with z along the outward normal.", "cell_ang": [[10.347, 0.0, 0.0], [-5.174, 8.961, 0.0], [0.0, 0.0, 34.0]], "adsorbate": ["Mo -3.54 -0.01 3.86", "C -2.41 -1.22 6.36", "N -2.87 -0.02 5.68", "C -2.41 1.18 6.36", "H -2.83 -1.28 7.37", "H -1.31 -1.24 6.45", "H -2.73 -2.10 5.81", "H -2.74 2.07 5.82", "H -1.32 1.21 6.46", "H -2.83 1.24 7.38", "C -1.24 -1.21 2.38", "N -2.01 -0.01 2.66", "C -1.24 1.20 2.38", "H -1.83 -2.10 2.63", "H -0.30 -1.24 2.95", "H -0.98 -1.27 1.31", "H -0.98 1.26 1.32", "H -1.83 2.08 2.64", "H -0.30 1.22 2.95", "C -5.54 2.10 4.58", "N -4.63 1.57 3.58", "C -4.92 2.09 2.26", "H -6.59 1.89 4.33", "H -5.32 1.67 5.56", "H -5.44 3.19 4.65", "H -5.96 1.88 1.95", "H -4.25 1.64 1.52", "H -4.78 3.18 2.23", "C -4.92 -2.11 2.26", "N -4.62 -1.59 3.58", "C -5.53 -2.14 4.58", "H -4.26 -1.66 1.51", "H -5.96 -1.91 1.95", "H -4.77 -3.20 2.22", "H -5.31 -1.71 5.56", "H -5.42 -3.23 4.65", "H -6.58 -1.93 4.33"], "nearest_atoms_of_the_slab": ["H 0.00 0.00 0.00", "H -2.68 -1.46 0.01", "H -2.68 1.47 0.01", "H -5.29 -3.03 0.00", "H -5.28 3.02 0.00", "H -0.07 -3.02 0.01", "H -0.07 3.01 0.01", "H -5.29 0.00 0.02", "H -7.85 1.50 0.01", "H -7.85 -1.50 0.01", "N -0.08 0.01 -1.01", "N -2.67 -1.48 -1.00", "N -2.67 1.50 -1.00", "N -0.08 -2.98 -1.00", "N -5.26 -2.98 -1.01", "N -0.08 3.00 -1.00", "N -5.26 3.00 -1.01", "N -5.26 0.01 -1.00", "H -2.68 -4.48 0.01", "H -2.68 4.48 0.01", "N -7.85 1.50 -1.00", "N -7.85 -1.48 -1.00", "Ti -4.39 -1.48 -2.07", "Ti -4.39 1.51 -2.07", "Ti -1.80 0.01 -2.07", "Ti 0.78 -1.48 -2.08", "Ti 0.78 1.51 -2.08", "Ti -1.81 -2.97 -2.07"]}}, "as_the_other_functionals_relaxed_it": {"rev-vdW-DF2": {"lattice_longer_by_percent": 0.1, "distance_from_its_C_to_H_ang": 2.52}, "vdW-DF2": {"lattice_longer_by_percent": 2.5, "distance_from_its_C_to_H_ang": 2.58}}, "orbital_levels_from_the_vacuum_eV": {"about": "An empty level within 1.2 eV of the vacuum is left out.", "r²SCAN+rVV10": {"free_adsorbate": {"highest_filled": -2.67}}}, "runs_below": "They are those on the slab with its adsorbate, and any that ran out of memory. The references' had like inputs, and are left out with their warnings. The first steps were stopped after six on purpose, which the DFT code can call a failure.", "run_times": ["run in the DFT code that needed more memory: 71 s on 8 vCPUs (AMD EPYC).", "relaxations with a learned potential, and not DFT (157 atoms): 65 s on one shared H100.", "search for poses with the learned potential PET-MAD-S 1.6.0 and D3 (157 atoms): 2,138 s on 16 vCPUs (Intel Xeon).", "r²SCAN+rVV10 first steps from several poses in the DFT code, 3 runs (157 atoms): 732 to 1,447 s each on 8 vCPUs (AMD EPYC, Intel Xeon).", "r²SCAN+rVV10 relaxation, 3 runs (157 atoms): 210 to 1,313 s each on 8 vCPUs (Intel Xeon).", "r²SCAN+rVV10 single point, 4 runs (157 atoms): 310 to 1,636 s each on 16 vCPUs (AMD EPYC, Intel Xeon).", "rev-vdW-DF2 relaxation (157 atoms): 335 s on 8 vCPUs (AMD EPYC).", "rev-vdW-DF2 single point (157 atoms): 72 s on 16 vCPUs (AMD EPYC).", "vdW-DF2 relaxation (157 atoms): 305 s on 8 vCPUs (AMD EPYC).", "vdW-DF2 single point (157 atoms): 107 s on 16 vCPUs (AMD EPYC)."]}